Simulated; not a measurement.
{"formula": "SrRh2Si", "space_group": "Pmmn", "property": "orbital make-up of the electronic states", "method": {"name": "r²SCAN, with Löwdin's projections of the states", "program": "our DFT code", "known_error": "In our tests on 61 crystals, our DFT code and VASP agreed within 0.05 eV on a centre and 1 point on a share nine times in ten, but another choice of orbitals often changes a share by 10 to 60% of itself, and typically moves a centre by 0.1 eV, or by 0.3 for an early metal's d and 0.7 for a metal's p."}, "notes": ["Our DFT code projects the states on free atoms' orbitals, made orthogonal by Löwdin's method, and our own script averages over energy, so counts and shares are approximate.", "A shell's centre is the mean energy of the middle 80% of its filled states, over all its element's atoms, and its marks are the means around their 10% and 90% points. Its count includes its share of the bonds, so a formally empty shell has one too.", "Energies are from the Fermi level, and states are counted down to −12 eV, or −17 for Si 3p. A shell may have gaps between its marks, so its centre is a mean and needn't be a level. Weight in a distant band can pull a mark far out, and the centre too.", "Densities of states are of both spins, and are converged to about 5%, except beside narrow peaks and in dips. Those at the Fermi level are averaged over about 0.1 eV, so beside a steep edge they take in its tail.", "The rest of the states lies in shells that aren't named, such as most elements' outer s, or in no orbital, as between the atoms. Most metals' empty p shells aren't projected on, so their neighbours' counts and shares take in part of that weight.", "The empty d shell of Sr is projected on for the shares, and not for the counts.", "The d shell of Sr is wide enough to take in part of the neighbours' states, so its weight at the Fermi level can be too high."], "caution": "The crystal's structure or ground state is in some doubt; see the notes after the results.", "values": {"filled_shells": {"Rh 4d": {"electrons_per_atom": 8.6, "centre_eV": -2.18, "lower_mark_eV": -4.3, "upper_mark_eV": -0.7}, "Si 3p": {"electrons_per_atom": 2.8, "centre_eV": -3.57, "lower_mark_eV": -5.0, "upper_mark_eV": -0.8}}, "states_at_the_fermi_level_per_eV_per_atom": 0.41, "mean_states_per_eV_per_atom_in_ranges_from_the_fermi_level": {"−1.5 to 0 eV": 1.26, "−0.3 to 0 eV": 0.55, "0 to 0.3 eV": 0.35, "0 to 1.5 eV": 0.34}, "shares_at_the_fermi_level_percent": {"Rh 4d": 46, "Si 3p": 19, "Sr 4d": 15, "the rest": 19}, "states_at_the_fermi_level_per_eV_per_atom_of_its_element": {"Sr 4d": 0.25, "Rh 4d": 0.37, "Si 3p": 0.32}}, "structure": {"origin_choice": 2, "cell": {"a": 3.997, "b": 6.076, "c": 6.449}, "sites": [["Sr", "2a", 0.25, 0.25, 0.1141], ["Rh", "4e", 0.25, 0.0288, 0.6438], ["Si", "2b", 0.25, 0.75, 0.374]], "relaxed_in": "r²SCAN", "starting_structure": "a calculated one from the Alexandria database"}, "ground_state": {"method": "r²SCAN", "program": "our DFT code", "energy_above_hull_meV_per_atom": 94, "magnetic_order": "none"}, "notes_on_the_results": {"notes": ["Within 1.5 eV of the Fermi level the density of states, per eV and atom and averaged over about 0.1 eV, is highest (2.12) at −0.75 eV. It stays above half of that from −1.28 to −0.53 eV. Within 1.5 eV of the Fermi level it is lowest (0.22) at +0.75 eV.", "The remaining notes are on the crystal's structure and ground state.", "Another structure of this formula, one built by analogy with a form of CaRh₂Si, in space group P6_3/mmc, lies 84 meV per atom below the crystal."]}, "run_times": {"this_property": ["Our DFT code, r²SCAN single point with density of states, 2 runs (8 atoms, 324 k-points, 1,870-point k-mesh for the density of states): 30 to 32 s each on 16 vCPUs (Intel Xeon).", "Of these, the runs added for the analysis of the shells (methods run: r²SCAN) used 8.0 vCPU-minutes.", "Of these, the runs added for the analysis of the Fermi level (methods run: r²SCAN) used 8.5 vCPU-minutes.", "A calculation may also rest on runs that weren't added for it."]}}